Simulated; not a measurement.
{"material": "monolayer GaS on PdBi₂", "family": "contacts to monolayer semiconductors", "design": {"channel": "GaS", "contact": "PdBi2", "face": null}, "system": "monolayer GaS on PdBi₂", "channel": "GaS", "contact": "PdBi₂", "contact_structure": "β", "contact_face": "(001)", "method": "One unstrained sheet on a slab of the contact, relaxed in r²SCAN+rVV10 by our DFT code, with 0.1 eV of Gaussian smearing, from a structure that the learned potential PET-MAD had chosen and relaxed. The free sheet's HSE06 band edges, with spin–orbit shifts from r²SCAN in VASP, are placed by the electrostatic potential at the sheet's innermost atoms. The values are the cells' weighted mean.", "check_against_measurements": {"summary": "Against published spectra of 18 monolayers on clean conductors (such as those of Bruix et al.), hole barriers were 0.20 eV off (root mean square, and 0.64 at worst), and the change from one channel to another 0.13 eV off, while three monolayer transistors' electron barriers (Xing et al. and Liu et al.) were 0.16 to 0.63 eV under the calculated ones. The change from one contact to another is much less sure: in those spectra it was 0.23 eV off, no better than predicting no change (0.20), and in devices, mostly of thicker flakes that were calculated as one sheet, it was 0.34 eV off against 0.42, a gain that rests on one laboratory's series, with only 5 of 14 large calculated changes measured at half their size or more. One more measured contact gave no result, as its relaxation didn't settle. A later comparison, with one spectrum each of MoSSe, WSSe, PtTe₂, phosphorene, arsenene and PbI₂ (such as that of Sakano et al.), was worse: their hole barriers were 0.38 eV off (0.73 for phosphorene), and a change of channel 0.41 eV, against 0.73 for predicting none. Beyond those, only the dichalcogenides of Mo and W, PtSe₂, InSe and GaSe were compared. The other properties, the metallic compounds and most of the other contacts weren't.", "properties": {"electron barrier": {"bar": "missed, with an error of 0.23 eV in a change of contact in spectra, against 0.20 for predicting no change, though it met the bar in devices and, over all the spectra, for a change of channel", "least_change_taken_as_resolved": "0.45 eV"}, "hole barrier": {"bar": "missed, with an error of 0.23 eV in a change of contact in spectra, against 0.20 for predicting no change, though it met the bar in devices and, over all the spectra, for a change of channel", "least_change_taken_as_resolved": "0.45 eV"}}, "failed": {"a barrier's change between two contacts, against spectra": "an error in a change of 0.23 eV, against a bar of 0.40 and 0.20 for predicting no change, though it beat that against devices"}}, "limits": "This is an ideal, clean and static contact to an undoped sheet, unlike a metal that is evaporated straight onto one. The free sheet's edges are moved rigidly, which leaves out the contact's screening of the gap and the mixing of their states. Barriers read from transistors can be far lower. Only pure Fe, Co and Ni have spin, and no charge density wave is looked for, though a contact's free top layer can relax into one. The sheet can shift one thin slab's work function by up to about 0.3 eV.", "definitions": "The electron barrier is the sheet's conduction edge less the Fermi level, and the hole barrier the Fermi level less its valence edge. The spacing is between the two facing planes of atoms. The work of separation parts the two without letting either relax.", "free_sheet": {"structure": "GaSe type", "lattice_A": [3.576, 3.576], "ionisation_energy_eV": 6.808, "electron_affinity_eV": 3.534}, "values": {"electron_barrier_eV": 0.361, "hole_barrier_eV": 2.914, "work_function_of_slab_underside_eV": 3.839, "vacuum_level_change_on_adding_sheet_eV": 0.07, "rigid_work_of_separation_J_per_m2": 0.263, "spacing_between_outer_planes_A": 3.601}, "cells": [{"contact_thickness": "2 layers", "contact_strains": [0.0231, -0.0446], "area_A2": 132.89, "weight": 0.687, "values": {"electron_barrier_eV": 0.367, "hole_barrier_eV": 2.908, "work_function_of_slab_underside_eV": 3.839, "vacuum_level_change_on_adding_sheet_eV": 0.076, "rigid_work_of_separation_J_per_m2": 0.261, "spacing_between_outer_planes_A": 3.627}, "largest_force_eV_per_A": 0.005, "structure_from_learned_potential": {"cell_A": [[-10.728, 0.0, 0.0], [3.576, -12.387, 0.0], [0.0, 0.0, 32.391]], "symbols": ["Ga", "Ga", "S", "S", "Ga", "Ga", "S", "S", "Ga", "Ga", "S", "S", "Ga", "Ga", "S", "S", "Ga", "Ga", "S", "S", "Ga", "Ga", "S", "S", "Ga", "Ga", "S", "S", "Ga", "Ga", "S", "S", "Ga", "Ga", "S", "S", "Ga", "Ga", "S", "S", "Ga", "Ga", "S", "S", "Ga", "Ga", "S", "S", "Bi", "Bi", "Bi", "Bi", "Bi", "Bi", "Bi", "Bi", "Bi", "Bi", "Bi", "Bi", "Pd", "Pd", "Pd", "Pd", "Pd", "Pd", "Pd", "Pd", "Pd", "Pd", "Pd", "Pd", "Bi", "Bi", "Bi", "Bi", "Bi", "Bi", "Bi", "Bi", "Bi", "Bi", "Bi", "Bi", "Bi", "Bi", "Bi", "Bi", "Bi", "Bi", "Bi", "Bi", "Bi", "Bi", "Bi", "Bi", "Pd", "Pd", "Pd", "Pd", "Pd", "Pd", "Pd", "Pd", "Pd", "Pd", "Pd", "Pd", "Bi", "Bi", "Bi", "Bi", "Bi", "Bi", "Bi", "Bi", "Bi", "Bi", "Bi", "Bi"], "positions_A": [[-5.265, -10.82, 24.314], [-5.264, -10.82, 21.864], [-5.273, -8.752, 25.384], [-5.279, -8.761, 20.757], [-7.059, -7.723, 24.3], [-7.066, -7.718, 21.847], [-7.059, -5.655, 25.37], [-7.061, -5.658, 20.738], [-8.846, -4.624, 24.291], [-8.85, -4.625, 21.837], [-8.842, -2.562, 25.376], [-8.838, -2.553, 20.747], [-1.693, -10.82, 24.317], [-1.694, -10.818, 21.871], [-1.696, -8.75, 25.383], [-1.705, -8.759, 20.762], [-3.485, -7.723, 24.304], [-3.492, -7.72, 21.853], [-3.481, -5.656, 25.375], [-3.486, -5.664, 20.739], [-5.267, -4.628, 24.296], [-5.27, -4.629, 21.843], [-5.265, -2.565, 25.382], [-5.26, -2.562, 20.746], [-7.05, -1.532, 24.306], [-7.046, -1.536, 21.856], [-7.056, 0.532, 25.391], [-7.051, 0.534, 20.767], [1.885, -10.815, 24.314], [1.884, -10.811, 21.866], [1.879, -8.746, 25.382], [1.868, -8.75, 20.759], [0.09, -7.717, 24.303], [0.081, -7.709, 21.85], [0.095, -5.652, 25.374], [0.086, -5.651, 20.733], [-1.694, -4.624, 24.296], [-1.698, -4.624, 21.843], [-1.688, -2.56, 25.378], [-1.686, -2.551, 20.75], [-3.477, -1.531, 24.309], [-3.477, -1.533, 21.859], [-3.478, 0.536, 25.386], [-3.479, 0.541, 20.774], [0.1, -1.525, 24.304], [0.102, -1.527, 21.853], [0.096, 0.538, 25.388], [0.096, 0.546, 20.767], [-6.498, -2.029, 17.254], [-3.26, -1.024, 17.372], [-0.04, -0.024, 17.242], [-5.604, -5.123, 17.254], [-2.374, -4.121, 17.387], [0.847, -3.118, 17.263], [-4.706, -8.215, 17.238], [-1.472, -7.206, 17.383], [1.744, -6.207, 17.268], [-3.82, -11.315, 17.232], [-0.576, -10.306, 17.382], [2.646, -9.305, 17.272], [-7.742, -4.124, 15.554], [-4.332, -3.038, 15.539], [-1.304, -2.138, 15.531], [-6.86, -7.22, 15.554], [-3.432, -6.121, 15.535], [-0.406, -5.203, 15.536], [-5.969, -10.314, 15.541], [-2.529, -9.212, 15.538], [0.499, -8.304, 15.543], [-8.629, -1.041, 15.543], [-5.222, 0.066, 15.542], [1.385, -11.396, 15.539], [-6.509, -2.037, 13.819], [-3.266, -1.02, 13.691], [-0.029, -0.011, 13.816], [-5.622, -5.132, 13.821], [-2.376, -4.12, 13.678], [0.87, -3.107, 13.81], [-4.719, -8.224, 13.829], [-1.464, -7.209, 13.685], [1.765, -6.197, 13.809], [-3.828, -11.323, 13.829], [-0.578, -10.308, 13.69], [2.656, -9.294, 13.807], [-1.788, -12.387, 10.537], [1.49, -11.355, 10.537], [-5.96, -10.323, 10.537], [-4.47, -3.097, 10.537], [-1.192, -2.065, 10.537], [-8.642, -1.032, 10.537], [-3.576, -6.194, 10.537], [-0.298, -5.161, 10.537], [-7.748, -4.129, 10.537], [-2.682, -9.29, 10.537], [0.596, -8.258, 10.537], [-6.854, -7.226, 10.537], [-6.556, -2.065, 8.756], [-3.278, -1.032, 8.756], [0.0, 0.0, 8.756], [-5.662, -5.161, 8.756], [-2.384, -4.129, 8.756], [0.894, -3.097, 8.756], [-4.768, -8.258, 8.756], [-1.49, -7.226, 8.756], [1.788, -6.194, 8.756], [-3.874, -11.355, 8.756], [-0.596, -10.323, 8.756], [2.682, -9.29, 8.756], [-1.788, -12.387, 7.0], [1.49, -11.355, 7.0], [-5.96, -10.323, 7.0], [-4.47, -3.097, 7.0], [-1.192, -2.065, 7.0], [-8.642, -1.032, 7.0], [-3.576, -6.194, 7.0], [-0.298, -5.161, 7.0], [-7.748, -4.129, 7.0], [-2.682, -9.29, 7.0], [0.596, -8.258, 7.0], [-6.854, -7.226, 7.0]]}, "structure_after_dft": {"cell_A": [[-10.728, 0.0, 0.0], [3.576, -12.387, 0.0], [0.0, 0.0, 32.391]], "symbols": ["Ga", "Ga", "S", "S", "Ga", "Ga", "S", "S", "Ga", "Ga", "S", "S", "Ga", "Ga", "S", "S", "Ga", "Ga", "S", "S", "Ga", "Ga", "S", "S", "Ga", "Ga", "S", "S", "Ga", "Ga", "S", "S", "Ga", "Ga", "S", "S", "Ga", "Ga", "S", "S", "Ga", "Ga", "S", "S", "Ga", "Ga", "S", "S", "Bi", "Bi", "Bi", "Bi", "Bi", "Bi", "Bi", "Bi", "Bi", "Bi", "Bi", "Bi", "Pd", "Pd", "Pd", "Pd", "Pd", "Pd", "Pd", "Pd", "Pd", "Pd", "Pd", "Pd", "Bi", "Bi", "Bi", "Bi", "Bi", "Bi", "Bi", "Bi", "Bi", "Bi", "Bi", "Bi", "Bi", "Bi", "Bi", "Bi", "Bi", "Bi", "Bi", "Bi", "Bi", "Bi", "Bi", "Bi", "Pd", "Pd", "Pd", "Pd", "Pd", "Pd", "Pd", "Pd", "Pd", "Pd", "Pd", "Pd", "Bi", "Bi", "Bi", "Bi", "Bi", "Bi", "Bi", "Bi", "Bi", "Bi", "Bi", "Bi"], "positions_A": [[-5.26, -10.814, 24.366], [-5.259, -10.814, 21.932], [-5.264, -8.744, 25.428], [-5.271, -8.756, 20.844], [-7.053, -7.715, 24.35], [-7.059, -7.713, 21.913], [-7.052, -5.648, 25.417], [-7.055, -5.654, 20.821], [-8.84, -4.619, 24.338], [-8.844, -4.619, 21.898], [-8.836, -2.559, 25.421], [-8.83, -2.548, 20.83], [-1.685, -10.814, 24.362], [-1.684, -10.813, 21.926], [-1.688, -8.745, 25.426], [-1.696, -8.755, 20.836], [-3.477, -7.716, 24.348], [-3.481, -7.714, 21.911], [-3.474, -5.649, 25.415], [-3.479, -5.658, 20.815], [-5.263, -4.621, 24.339], [-5.263, -4.622, 21.899], [-5.256, -2.561, 25.422], [-5.254, -2.555, 20.826], [-7.045, -1.526, 24.354], [-7.04, -1.528, 21.918], [-7.047, 0.537, 25.434], [-7.046, 0.54, 20.851], [1.89, -10.812, 24.36], [1.887, -10.808, 21.924], [1.885, -8.743, 25.425], [1.88, -8.747, 20.838], [0.097, -7.714, 24.345], [0.09, -7.709, 21.906], [0.099, -5.648, 25.413], [0.096, -5.649, 20.814], [-1.689, -4.618, 24.334], [-1.692, -4.617, 21.894], [-1.683, -2.559, 25.419], [-1.679, -2.547, 20.821], [-3.471, -1.524, 24.35], [-3.468, -1.524, 21.912], [-3.472, 0.538, 25.431], [-3.472, 0.546, 20.844], [0.105, -1.523, 24.35], [0.105, -1.522, 21.913], [0.102, 0.539, 25.432], [0.105, 0.55, 20.85], [-6.521, -2.039, 17.178], [-3.275, -1.028, 17.258], [-0.042, -0.017, 17.17], [-5.613, -5.132, 17.184], [-2.378, -4.121, 17.264], [0.846, -3.114, 17.188], [-4.714, -8.225, 17.174], [-1.482, -7.211, 17.265], [1.754, -6.206, 17.19], [-3.833, -11.326, 17.166], [-0.591, -10.312, 17.257], [2.653, -9.303, 17.172], [-7.75, -4.126, 15.424], [-4.375, -3.04, 15.412], [-1.293, -2.108, 15.408], [-6.848, -7.21, 15.418], [-3.47, -6.133, 15.412], [-0.383, -5.204, 15.414], [-5.957, -10.311, 15.408], [-2.567, -9.23, 15.407], [0.506, -8.297, 15.41], [-8.646, -1.038, 15.414], [-5.259, 0.052, 15.407], [1.386, -11.398, 15.404], [-6.539, -2.047, 13.665], [-3.28, -1.029, 13.566], [-0.023, -0.008, 13.662], [-5.636, -5.139, 13.666], [-2.38, -4.123, 13.572], [0.869, -3.107, 13.66], [-4.735, -8.233, 13.665], [-1.479, -7.214, 13.57], [1.774, -6.198, 13.662], [-3.85, -11.336, 13.667], [-0.591, -10.314, 13.567], [2.667, -9.294, 13.664], [-1.788, -12.387, 10.614], [1.49, -11.355, 10.614], [-5.96, -10.323, 10.614], [-4.47, -3.097, 10.614], [-1.192, -2.065, 10.614], [-8.642, -1.032, 10.614], [-3.576, -6.194, 10.614], [-0.298, -5.161, 10.614], [-7.748, -4.129, 10.614], [-2.682, -9.29, 10.614], [0.596, -8.258, 10.614], [-6.854, -7.226, 10.614], [-6.556, -2.065, 8.83], [-3.278, -1.032, 8.83], [0.0, 0.0, 8.83], [-5.662, -5.161, 8.83], [-2.384, -4.129, 8.83], [0.894, -3.097, 8.83], [-4.768, -8.258, 8.83], [-1.49, -7.226, 8.83], [1.788, -6.194, 8.83], [-3.874, -11.355, 8.83], [-0.596, -10.323, 8.83], [2.682, -9.29, 8.83], [-1.788, -12.387, 7.038], [1.49, -11.355, 7.038], [-5.96, -10.323, 7.038], [-4.47, -3.097, 7.038], [-1.192, -2.065, 7.038], [-8.642, -1.032, 7.038], [-3.576, -6.194, 7.038], [-0.298, -5.161, 7.038], [-7.748, -4.129, 7.038], [-2.682, -9.29, 7.038], [0.596, -8.258, 7.038], [-6.854, -7.226, 7.038]]}}, {"contact_thickness": "2 layers", "contact_strains": [0.0433, 0.0039], "area_A2": 166.11, "weight": 0.313, "values": {"electron_barrier_eV": 0.348, "hole_barrier_eV": 2.926, "work_function_of_slab_underside_eV": 3.839, "vacuum_level_change_on_adding_sheet_eV": 0.056, "rigid_work_of_separation_J_per_m2": 0.267, "spacing_between_outer_planes_A": 3.544}, "largest_force_eV_per_A": 0.037, "structure_from_learned_potential": {"cell_A": [[-5.364, -9.291, 0.0], [12.516, -9.291, 0.0], [0.0, 0.0, 31.872]], "symbols": ["Ga", "Ga", "S", "S", "Ga", "Ga", "S", "S", "Ga", "Ga", "S", "S", "Ga", "Ga", "S", "S", "Ga", "Ga", "S", "S", "Ga", "Ga", "S", "S", "Ga", "Ga", "S", "S", "Ga", "Ga", "S", "S", "Ga", "Ga", "S", "S", "Ga", "Ga", "S", "S", "Ga", "Ga", "S", "S", "Ga", "Ga", "S", "S", "Ga", "Ga", "S", "S", "Ga", "Ga", "S", "S", "Ga", "Ga", "S", "S", "Bi", "Bi", "Bi", "Bi", "Bi", "Bi", "Bi", "Bi", "Bi", "Bi", "Bi", "Bi", "Bi", "Bi", "Pd", "Pd", "Pd", "Pd", "Pd", "Pd", "Pd", "Pd", "Pd", "Pd", "Pd", "Pd", "Pd", "Pd", "Bi", "Bi", "Bi", "Bi", "Bi", "Bi", "Bi", "Bi", "Bi", "Bi", "Bi", "Bi", "Bi", "Bi", "Bi", "Bi", "Bi", "Bi", "Bi", "Bi", "Bi", "Bi", "Bi", "Bi", "Bi", "Bi", "Bi", "Bi", "Pd", "Pd", "Pd", "Pd", "Pd", "Pd", "Pd", "Pd", "Pd", "Pd", "Pd", "Pd", "Pd", "Pd", "Bi", "Bi", "Bi", "Bi", "Bi", "Bi", "Bi", "Bi", "Bi", "Bi", "Bi", "Bi", "Bi", "Bi"], "positions_A": [[6.072, -24.773, 23.785], [6.064, -24.782, 21.334], [6.071, -22.701, 24.851], [6.076, -22.715, 20.238], [4.291, -21.666, 23.765], [4.284, -21.664, 21.315], [4.291, -19.6, 24.838], [4.302, -19.606, 20.195], [2.51, -18.564, 23.758], [2.518, -18.557, 21.299], [2.513, -16.504, 24.848], [2.499, -16.488, 20.192], [11.456, -27.854, 23.781], [11.468, -27.847, 21.327], [11.452, -25.793, 24.866], [11.44, -25.782, 20.224], [9.656, -24.769, 23.798], [9.652, -24.777, 21.35], [9.652, -22.7, 24.87], [9.652, -22.708, 20.261], [7.865, -21.671, 23.787], [7.857, -21.674, 21.341], [7.86, -19.601, 24.853], [7.877, -19.619, 20.223], [6.079, -18.569, 23.762], [6.082, -18.567, 21.307], [6.079, -16.506, 24.844], [6.074, -16.506, 20.187], [4.297, -15.473, 23.764], [4.293, -15.475, 21.309], [4.305, -13.408, 24.845], [4.286, -13.395, 20.231], [13.238, -24.763, 23.783], [13.237, -24.766, 21.33], [13.239, -22.699, 24.866], [13.228, -22.685, 20.259], [11.444, -21.668, 23.804], [11.437, -21.669, 21.358], [11.44, -19.599, 24.871], [11.454, -19.61, 20.254], [9.652, -18.572, 23.785], [9.654, -18.572, 21.332], [9.646, -16.506, 24.86], [9.65, -16.519, 20.206], [7.866, -15.478, 23.768], [7.86, -15.485, 21.311], [7.868, -13.41, 24.839], [7.861, -13.412, 20.214], [6.087, -12.369, 23.765], [6.083, -12.362, 21.313], [6.092, -10.307, 24.847], [6.091, -10.299, 20.2], [15.027, -21.662, 23.793], [15.025, -21.659, 21.347], [15.032, -19.596, 24.864], [15.031, -19.592, 20.255], [13.234, -18.57, 23.801], [13.237, -18.569, 21.354], [13.226, -16.503, 24.872], [13.228, -16.513, 20.243], [-1.896, -9.881, 16.817], [-1.311, -6.634, 16.823], [-0.67, -3.308, 16.775], [-0.034, 0.027, 16.898], [1.55, -10.569, 16.894], [2.167, -7.282, 16.903], [2.827, -3.93, 16.764], [4.33, -14.55, 16.799], [5.033, -11.237, 16.811], [5.594, -7.981, 16.875], [6.216, -4.637, 16.796], [7.745, -15.27, 16.916], [8.492, -11.895, 16.885], [9.095, -8.532, 16.918], [-0.415, -11.824, 15.17], [0.224, -8.61, 15.187], [0.799, -5.394, 15.189], [1.373, -1.84, 15.2], [2.883, -12.497, 15.196], [3.505, -9.23, 15.202], [4.175, -6.068, 15.2], [5.79, -16.601, 15.21], [6.532, -13.274, 15.236], [7.153, -9.876, 15.24], [7.61, -6.706, 15.216], [-3.426, -7.908, 15.209], [-2.822, -4.69, 15.209], [10.412, -10.455, 15.224], [-1.905, -9.877, 13.531], [-1.311, -6.619, 13.539], [-0.667, -3.302, 13.582], [-0.034, 0.031, 13.48], [1.568, -10.577, 13.456], [2.171, -7.274, 13.452], [2.816, -3.918, 13.563], [4.321, -14.548, 13.579], [5.042, -11.256, 13.578], [5.602, -7.994, 13.512], [6.22, -4.651, 13.544], [7.739, -15.251, 13.465], [8.479, -11.892, 13.521], [9.082, -8.544, 13.477], [-3.32, -7.963, 10.337], [9.834, -13.936, 10.337], [10.472, -10.618, 10.337], [5.747, -16.59, 10.337], [0.128, -8.627, 10.337], [0.766, -5.309, 10.337], [1.405, -1.991, 10.337], [2.937, -12.609, 10.337], [3.576, -9.29, 10.337], [4.214, -5.972, 10.337], [-0.511, -11.945, 10.337], [6.386, -13.272, 10.337], [7.024, -9.954, 10.337], [7.663, -6.636, 10.337], [-1.916, -9.954, 8.656], [-1.277, -6.636, 8.656], [-0.639, -3.318, 8.656], [0.0, 0.0, 8.656], [1.532, -10.618, 8.656], [2.171, -7.3, 8.656], [2.81, -3.982, 8.656], [4.342, -14.599, 8.656], [4.981, -11.281, 8.656], [5.619, -7.963, 8.656], [6.258, -4.645, 8.656], [7.79, -15.263, 8.656], [8.429, -11.945, 8.656], [9.068, -8.627, 8.656], [-3.32, -7.963, 7.0], [9.834, -13.936, 7.0], [10.472, -10.618, 7.0], [5.747, -16.59, 7.0], [0.128, -8.627, 7.0], [0.766, -5.309, 7.0], [1.405, -1.991, 7.0], [2.937, -12.609, 7.0], [3.576, -9.29, 7.0], [4.214, -5.972, 7.0], [-0.511, -11.945, 7.0], [6.386, -13.272, 7.0], [7.024, -9.954, 7.0], [7.663, -6.636, 7.0]]}, "structure_after_dft": {"cell_A": [[-5.364, -9.291, 0.0], [12.516, -9.291, 0.0], [0.0, 0.0, 31.872]], "symbols": ["Ga", "Ga", "S", "S", "Ga", "Ga", "S", "S", "Ga", "Ga", "S", "S", "Ga", "Ga", "S", "S", "Ga", "Ga", "S", "S", "Ga", "Ga", "S", "S", "Ga", "Ga", "S", "S", "Ga", "Ga", "S", "S", "Ga", "Ga", "S", "S", "Ga", "Ga", "S", "S", "Ga", "Ga", "S", "S", "Ga", "Ga", "S", "S", "Ga", "Ga", "S", "S", "Ga", "Ga", "S", "S", "Ga", "Ga", "S", "S", "Bi", "Bi", "Bi", "Bi", "Bi", "Bi", "Bi", "Bi", "Bi", "Bi", "Bi", "Bi", "Bi", "Bi", "Pd", "Pd", "Pd", "Pd", "Pd", "Pd", "Pd", "Pd", "Pd", "Pd", "Pd", "Pd", "Pd", "Pd", "Bi", "Bi", "Bi", "Bi", "Bi", "Bi", "Bi", "Bi", "Bi", "Bi", "Bi", "Bi", "Bi", "Bi", "Bi", "Bi", "Bi", "Bi", "Bi", "Bi", "Bi", "Bi", "Bi", "Bi", "Bi", "Bi", "Bi", "Bi", "Pd", "Pd", "Pd", "Pd", "Pd", "Pd", "Pd", "Pd", "Pd", "Pd", "Pd", "Pd", "Pd", "Pd", "Bi", "Bi", "Bi", "Bi", "Bi", "Bi", "Bi", "Bi", "Bi", "Bi", "Bi", "Bi", "Bi", "Bi"], "positions_A": [[6.074, -24.768, 23.802], [6.072, -24.773, 21.363], [6.069, -22.702, 24.872], [6.082, -22.711, 20.28], [4.29, -21.668, 23.783], [4.294, -21.666, 21.345], [4.295, -19.602, 24.851], [4.302, -19.606, 20.253], [2.511, -18.566, 23.776], [2.517, -18.561, 21.335], [2.509, -16.506, 24.86], [2.499, -16.49, 20.261], [11.452, -27.857, 23.797], [11.462, -27.851, 21.36], [11.445, -25.795, 24.877], [11.44, -25.784, 20.285], [9.65, -24.767, 23.812], [9.649, -24.77, 21.374], [9.648, -22.702, 24.887], [9.654, -22.704, 20.303], [7.862, -21.672, 23.807], [7.863, -21.673, 21.371], [7.861, -19.602, 24.867], [7.88, -19.618, 20.276], [6.083, -18.57, 23.774], [6.086, -18.569, 21.335], [6.076, -16.508, 24.852], [6.075, -16.504, 20.25], [4.292, -15.469, 23.779], [4.294, -15.467, 21.34], [4.3, -13.41, 24.866], [4.291, -13.395, 20.271], [13.232, -24.762, 23.8], [13.235, -24.76, 21.364], [13.235, -22.7, 24.882], [13.231, -22.687, 20.303], [11.44, -21.67, 23.82], [11.442, -21.67, 21.387], [11.442, -19.599, 24.879], [11.454, -19.612, 20.301], [9.653, -18.573, 23.798], [9.659, -18.573, 21.362], [9.644, -16.507, 24.867], [9.655, -16.516, 20.267], [7.863, -15.476, 23.778], [7.864, -15.479, 21.339], [7.866, -13.411, 24.853], [7.868, -13.41, 20.265], [6.081, -12.372, 23.783], [6.087, -12.366, 21.346], [6.092, -10.309, 24.86], [6.089, -10.302, 20.262], [15.023, -21.665, 23.806], [15.029, -21.66, 21.372], [15.028, -19.599, 24.875], [15.033, -19.596, 20.293], [13.235, -18.569, 23.807], [13.24, -18.568, 21.37], [13.224, -16.507, 24.884], [13.227, -16.509, 20.283], [-1.83, -9.867, 16.736], [-1.37, -6.611, 16.736], [-0.659, -3.291, 16.626], [-0.017, 0.017, 16.767], [1.535, -10.505, 16.756], [2.214, -7.32, 16.784], [2.83, -3.966, 16.649], [4.276, -14.566, 16.668], [5.086, -11.28, 16.669], [5.633, -8.023, 16.795], [6.202, -4.664, 16.696], [7.724, -15.36, 16.817], [8.474, -11.885, 16.741], [9.082, -8.508, 16.815], [-0.425, -11.852, 15.035], [0.161, -8.514, 15.034], [0.784, -5.513, 15.071], [1.501, -1.783, 15.059], [2.81, -12.482, 15.061], [3.582, -9.236, 15.047], [4.258, -6.123, 15.043], [5.765, -16.624, 15.043], [6.563, -13.371, 15.072], [7.182, -9.825, 15.049], [7.551, -6.745, 15.035], [-3.382, -7.959, 15.036], [-2.907, -4.726, 15.07], [10.36, -10.409, 15.06], [-1.855, -9.886, 13.332], [-1.346, -6.6, 13.362], [-0.645, -3.312, 13.518], [-0.018, -0.004, 13.324], [1.567, -10.544, 13.324], [2.2, -7.297, 13.3], [2.801, -3.959, 13.458], [4.281, -14.556, 13.448], [5.066, -11.292, 13.452], [5.618, -8.017, 13.284], [6.225, -4.646, 13.374], [7.72, -15.311, 13.285], [8.469, -11.918, 13.362], [9.084, -8.539, 13.27], [-3.32, -7.963, 10.46], [9.834, -13.936, 10.46], [10.472, -10.618, 10.46], [5.747, -16.59, 10.46], [0.128, -8.627, 10.46], [0.766, -5.309, 10.46], [1.405, -1.991, 10.46], [2.937, -12.609, 10.46], [3.576, -9.29, 10.46], [4.214, -5.972, 10.46], [-0.511, -11.945, 10.46], [6.386, -13.272, 10.46], [7.024, -9.954, 10.46], [7.663, -6.636, 10.46], [-1.916, -9.954, 8.768], [-1.277, -6.636, 8.768], [-0.639, -3.318, 8.768], [0.0, 0.0, 8.768], [1.532, -10.618, 8.768], [2.171, -7.3, 8.768], [2.81, -3.982, 8.768], [4.342, -14.599, 8.768], [4.981, -11.281, 8.768], [5.619, -7.963, 8.768], [6.258, -4.645, 8.768], [7.79, -15.263, 8.768], [8.429, -11.945, 8.768], [9.068, -8.627, 8.768], [-3.32, -7.963, 7.088], [9.834, -13.936, 7.088], [10.472, -10.618, 7.088], [5.747, -16.59, 7.088], [0.128, -8.627, 7.088], [0.766, -5.309, 7.088], [1.405, -1.991, 7.088], [2.937, -12.609, 7.088], [3.576, -9.29, 7.088], [4.214, -5.972, 7.088], [-0.511, -11.945, 7.088], [6.386, -13.272, 7.088], [7.024, -9.954, 7.088], [7.663, -6.636, 7.088]]}}], "notes_on_the_results": {"notes": ["in the first cell, the contact's top layer has distorted, by up to 0.12 Å, as in a charge density wave that fits this cell or by the sheet's pull, while the slab's bottom was held flat, so the barriers and the step in the vacuum level include any change that this makes in the contact", "in the second cell, the contact's top layer has distorted, by up to 0.25 Å, as in a charge density wave that fits this cell or by the sheet's pull, while the slab's bottom was held flat, so the barriers and the step in the vacuum level include any change that this makes in the contact"]}, "run_times": ["starting structure from the learned potential PET-MAD, 2 runs (120 to 144 atoms): 49 to 58 s each on 16 vCPUs (Intel Xeon).", "r²SCAN+rVV10 relaxation in our DFT code, 2 runs (120 to 144 atoms): 1,261 to 1,660 s each on 60 vCPUs (AMD EPYC, Intel Xeon).", "r²SCAN+rVV10 single point in our DFT code, 2 runs (120 to 144 atoms): 305 to 419 s each on 60 vCPUs (AMD EPYC, Intel Xeon).", "r²SCAN+rVV10 single points on the whole and its two parts in our DFT code, 2 runs (120 to 144 atoms): 200 to 323 s each on 60 vCPUs (AMD EPYC, Intel Xeon)."]}